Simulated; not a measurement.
{"formula": "Mg2HfIn", "space_group": "P4/mmm", "property": "optical response and colour of a metal", "method": {"name": "r²SCAN", "program": "dft", "known_error": "In our tests on 21 metals, its reflectance near 633 nm missed the measured one by 4 percentage points in the median, but by 19 to 28 in copper, TiN and AuAl₂, and in an earlier test by 38 in VN."}, "notes": ["The spectrum is that of independent particles, without local fields or spin–orbit coupling. The free electrons' damping isn't calculated, but taken as 0.1 eV. The transitions between bands are smeared by 0.1 eV, and their lifetimes, which would smooth peaks and dips, are left out.", "A reflectance is a flat surface's at normal incidence, and the colour is that of its mirror reflection in daylight. They and ε are means over polarisations. The film is free-standing and has that mean ε, and the sunlight is AM1.5G. The sphere is far smaller than the wavelength, and a value for a range is a mean over photon energy.", "The lowest plasmon is taken as the first energy at which ε₁ rises through zero with an ε₂ under 2, or under 5 if that zero is sharp. The strongest peak of energy loss can lie far higher. Over 8 eV ε₁ often grazes zero, so the plasmon can be many eV wide, and another zero could have counted. Its energy hasn't been tested against measurement."], "values": {"unscreened_plasma_energy_of_free_electrons_eV": 4.35, "least_unscreened_plasma_energy_over_polarisations_eV": 4.29, "polarisation_of_plasmon_and_onset": "none, as they are those of the mean ε", "lowest_plasmon_eV": 12.67, "interband_onset_eV": null, "reflectance_percent": {"450 nm": 52, "550 nm": 57, "633 nm": 53, "650 nm": 54}, "permittivity_at_633_nm": {"ε1": 1.8, "ε2": 19}, "interband_ε2": {"0.5 eV": 28, "0.75 eV": 23, "1 eV": 25, "1.25 eV": 27, "1.5 eV": 25, "2 eV": 19, "3 eV": 12, "5 eV": 10}, "colour_CIELAB": {"L*": 79, "a*": -3, "b*": 3, "C*": 4}, "sunlight_absorbed_by_an_opaque_piece_percent": 44, "daylight_through_a_10_nm_film_percent": 22, "width_of_hyperbolic_range_eV": 0.0, "absorption_of_a_small_sphere_in_water_um2_per_um3": {"400 to 700 nm": 16, "700 to 1350 nm": 5.1}, "mean_interband_ε2_from_800_to_2500_nm": 25}, "structure": {"cell": {"a": 4.325, "c": 4.495}, "sites": [["Mg", "2e", 0, 0.5, 0.5], ["Hf", "1a", 0, 0, 0], ["In", "1c", 0.5, 0.5, 0]], "relaxed_in": "r²SCAN", "starting_structure": "a calculated one from the Alexandria database"}, "ground_state": {"method": "r²SCAN", "program": "dft", "energy_above_hull_meV_per_atom": 2, "magnetic_order": "none"}, "notes_on_the_results": {"notes": ["The free electrons' plasma energy is 4.35 eV (4.4 across c and 4.3 along c). The mean ε₁ first rises through zero at 0.89 eV, but with an ε₂ of 25 that is too damped to count as a plasmon. The lowest zero that is sharp, or has little loss, is the plasmon at 12.67 eV.", "Up to 8 eV, the mean ε₂ of the transitions between bands has a local peak of 27 at 1.2 eV. It is already over 1 at 0.3 eV, the lowest energy that is looked at, so no onset is given. A clear window, in which it stays under 1 just above the plasmon, is looked for only where the plasmon lies under 5 eV.", "At 633 nm, by axis, ε is −3.2 + 19i across c and 12 + 19i along c. Depending on the polarisation, it reflects 56% across c and 48% along c, a contrast of 8 points.", "The absorption of a small sphere of it in water has no strong, clear peak between 0.5 and 5 eV, but rises to 52 μm² per μm³ by 5 eV. The sphere's plasmon needs ε₁ near −3.5 and a small ε₂.", "From 1.30 eV to 2.32 eV, ε₁ is negative for one polarisation and positive for another, and that is the widest of several such stretches. But to count as hyperbolic it has to be larger in size than ε₂ in both, and no such range is 0.05 eV wide. Within that stretch it comes nearest at 1.60 eV, where ε is −5.6 + 25i across c and 10 + 20i along c."]}, "run_times": {"this_property": ["r²SCAN single point with independent-particle optics (4 atoms, 686 k-points, 61 bands, k·p interpolation between the k-points): 31 s on 4 vCPUs (AMD EPYC)."]}}